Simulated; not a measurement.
{"formula": "V2Mn", "space_group": "I4/mmm", "property": "electric field gradients and quadrupole couplings", "method": {"name": "r²SCAN", "program": "dft", "known_error": "In our tests on 74 crystals, none a known magnet or with a U, 83 quadrupole couplings lay typically 10% from the measured ones, but small ones can be far off, and in four salts with nearly degenerate d orbitals Fe's Mössbauer splittings were mostly 1.6 to 3 times too large."}, "notes": ["The gradients are for atoms at rest. Vzz is the tensor's principal value of largest size. A coupling is the size of eQVzz/h, for the isotope's tabulated quadrupole moment Q (Stone, IAEA, INDC(NDS)-0833, 2021).", "The gradients are those of the magnetic state, whose order, uneven filling of the orbitals or slight distortion can give a site a gradient or an asymmetry that the structure's symmetry forbids. Where it makes a site's atoms differ, the largest is given. An NQR line leaves out the hyperfine field of that order, which would split it.", "The remaining notes are on the crystal's structure and ground state.", "r²SCAN can give a metal moments that are too large, or that the real one lacks, and can choose the wrong order."], "caution": "Some of these results are doubtful; see the notes after them.", "structure": {"cell": {"a": 2.896, "c": 8.851}, "sites": [["V", "4e", 0, 0, 0.3388], ["Mn", "2a", 0, 0, 0]], "relaxed_in": "r²SCAN", "starting_structure": "a calculated one from the Open Quantum Materials Database"}, "values": {"sites": {"V": {"Vzz_1e21_V_per_m2": 0.77, "asymmetry": 0.0, "Vzz_axis": "along c", "isotope": "51V", "quadrupole_coupling_size_MHz": 0.968, "highest_NQR_line_MHz": 0.207}, "Mn": {"Vzz_1e21_V_per_m2": -1.11, "asymmetry": 0.0, "isotope": "55Mn", "quadrupole_coupling_size_MHz": 8.89, "highest_NQR_line_MHz": 2.67}}}, "ground_state": {"method": "r²SCAN", "program": "dft", "energy_above_hull_meV_per_atom": 13, "magnetic_order": "antiferromagnetic", "kind_of_order_is_decided_in_this_method": false}, "notes_on_the_results": {"notes": ["By Löwdin's projections, V's d orbitals hold 4.00 electrons, and dxy + dx²−y² − (dxz + dyz)/2 − dz² is 0.00, with z along the axis of Vzz. These counts move charge from anions to cations, so they compare only between sites with like neighbours, and to about 0.03 electron. A positive imbalance makes Vzz more positive, but uneven p orbitals, which aren't counted, often outweigh it.", "At Mn, a coarser mesh of k-points may change the gradient by up to a quarter, or by 0.04 × 10²¹ V/m² where it is small.", "The remaining notes are on the crystal's structure and ground state.", "The magnetic order is undecided, since the lowest states are too close to rank with confidence."]}, "run_times": {"this_property": ["r²SCAN single point with electric field gradients, 2 runs (6 atoms, spin-polarised): 19 s (2,420 k-points) and 32 s (5,292 k-points) on 16 vCPUs (AMD EPYC).", "r²SCAN single point (6 atoms, 3,200 k-points, spin-polarised): 33 s on 16 vCPUs (AMD EPYC).", "Together these used 22 vCPU-minutes."]}}